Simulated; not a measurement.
{"formula": "CdZn2Se3", "space_group": "Cc", "property": "lattice thermal conductivity", "of": {"temperature_K": 600}, "method": {"name": "the phonons' Boltzmann equation with three-phonon, four-phonon and isotope scattering, and wave-like tunnelling between branches, on forces from r²SCAN+rVV10", "program": "The DFT code, phono3py 4.13 and FourPhonon 1.3, with our own scripts for the force constants", "known_error": "In our tests near 300 K, some in PBEsol, crystals that were too anharmonic for this method or had imaginary modes came out at 0.3 to 4 times the measured value."}, "notes": ["Cd and Zn are ordered here on sites with like surroundings, over which a real sample may mix them at random. The conductivity is the ordered model's. Scattering by disorder is left out, so the disordered alloy's may be several times lower, above all where it mixes unlike masses.", "An element's sites are numbered in the order in which the structure lists them.", "Wavevectors q are in the reciprocal axes of the conventional cell.", "The remaining notes are on the crystal's structure and ground state.", "The gap in r²SCAN+rVV10 is typically 20 to 30% too narrow, by our tests."], "caution": "Some of these results are doubtful; see the notes after them.", "structure": {"cell": {"a": 7.084, "b": 12.316, "c": 7.061, "beta": 109.12}, "sites": [["Cd", "4a", 0, 0.0866, 0], ["Zn", "4a", 0.0004, 0.4169, 0.0027], ["Zn", "4a", 0.0014, 0.2546, 0.5036], ["Se", "4a", 0.1069, 0.4185, 0.37], ["Se", "4a", 0.1348, 0.2615, 0.8719], ["Se", "4a", 0.1373, 0.0938, 0.3931]], "relaxed_in": "r²SCAN+rVV10", "starting_structure": "a calculated one from the Alexandria database"}, "values": {"conductivity_W_per_m_K": null}, "ground_state": {"method": "r²SCAN+rVV10", "program": "dft", "energy_above_hull_meV_per_atom": 7, "magnetic_order": "none"}, "notes_on_the_results": {"notes": ["The conductivity isn't settled, since in displacements as large as thermal motion's at 600 K the cubic forces are 30.2% of the harmonic ones, and we trust force constants of the lattice at rest only up to 30%. Its phonons' widths are on average 4.1% of their frequencies. The fitted force constants give no imaginary phonon.", "The solution itself came to 2.64 W/(m K), as a mean over directions. That and the figures below may be far off, and count as no values. In our tests, crystals that were too anharmonic mostly came out at 0.4 to 0.9 times their measured conductivities, but CuI at 4 times. The force constants were fitted to the forces in 142 randomly displaced supercells, with Born charges found by perturbation theory with r²SCAN.", "By direction, the solution came to 2.78 W/(m K) along a, 2.51 along b and 2.68 along c, and its principal values are 2.51, 2.59 and 2.81. The lowest lies along b.", "The heat capacity is 1.69 MJ/(m³ K). In displacements as large as classical thermal motion's, the cubic forces are 30% of the harmonic ones. The strongest bonds set that figure, which says little of a loosely held atom. Over all the modes, most of which carry little heat, the phonons' widths are on average 4.1% of their frequencies, and would be 2.6% without four-phonon scattering. Four-phonon collisions make 25% of the scattering of those that carry the heat.", "Half of the heat is carried by phonons below 30 cm⁻¹, and nine tenths below 93, in a spectrum that reaches 242. Half is carried by free paths of over 66 nm, in modes that hold 0.48% of the heat capacity. Half is carried by phonons that are faster than 2.1 km/s, and half by those that live longer than 29 ps. These medians follow whichever modes still carry the heat, so more scattering can raise them.", "By frequency, in steps of 20 cm⁻¹ from zero, the shares of the heat are 23, 49, 9, 6, 5 and 4%, with 4% above 120. By branch, counted from the lowest at each wavevector, the first 6 carry 29, 26, 21, 2, 1 and 1%, and the other 30 together 20%.", "These are the 8 modes with the largest shares of the heat on this mesh of 810 wavevectors, each with its number of equivalent wavevectors, its frequency, speed and lifetime, and their joint share: branch 3 at q = (0, 1/5, 0), ×2, 23 cm⁻¹, 4.1 km/s, 76 ps, 3.5%; branch 3 at q = (1/9, 1/5, 0), ×4, 32 cm⁻¹, 4.0 km/s, 42 ps, 3.1%; branch 3 at q = (0, 1/5, 1/9), ×4, 31 cm⁻¹, 3.9 km/s, 40 ps, 2.8%; branch 3 at q = (1/9, 0, 0), ×2, 25 cm⁻¹, 4.4 km/s, 53 ps, 2.7%; branch 3 at q = (0, 0, 1/9), ×2, 26 cm⁻¹, 4.5 km/s, 41 ps, 2.1%; branch 3 at q = (1/9, 0, −1/9), ×2, 25 cm⁻¹, 3.8 km/s, 51 ps, 1.9%; branch 1 at q = (1/9, 1/5, 0), ×4, 15 cm⁻¹, 2.2 km/s, 81 ps, 1.8%; branch 1 at q = (0, 1/5, 1/9), ×4, 14 cm⁻¹, 2.2 km/s, 79 ps, 1.7%. The modes nearest Γ also stand for the longer waves that the mesh misses, so their shares, and those of the lowest frequencies, depend on the mesh. The four-phonon rates are sampled at random, so the lifetime and share of a mode that is scattered mostly that way can be far off.", "It would be 37% higher without four-phonon scattering, 1% higher with one isotope of each element, and the same by relaxation times, which treat every collision as resisting the flow. Tunnelling between modes gives 8% of it, or 0.20 W/(m K), which is left out of the shares of the heat above. Our own correction for the longest sound waves, which phono3py's mesh samples poorly, gives 14% of the conductivity. In grains of 100 nm, whose walls scatter every phonon, it is 1.63 W/(m K), or 62% as much. That includes 0.21 W/(m K) of tunnelling, which was calculated again with the walls' scattering added to the modes' widths. Of the heat in those grains, tunnelling aside, half is carried below 37 cm⁻¹ and nine tenths below 108, and the lowest three branches carry 61%. With tunnelling, the conductivity within such a grain is 1.71 W/(m K) along a, 1.53 along b and 1.67 along c. Tunnelling isn't calculated again for the mean values without four-phonon scattering and with one isotope of each element, but is held at 0.20 W/(m K).", "By the fitted force constants, the lowest optical mode at Γ is 42 cm⁻¹, moving the atoms mostly along a, with 47% of its kinetic energy on Cd, 38% on Se (20% on Se1) and 15% on Zn; and the lowest mode of the waves that double the cell, at q = (0, 0, 1/2), is 35 cm⁻¹, moving the atoms mostly along a, with 42% of its kinetic energy on Se (16% on Se3 and 13% on Se1), 36% on Cd and 22% on Zn (11% on Zn1 and 11% on Zn2). Under 40 cm⁻¹ the fit can be off by tens of cm⁻¹, and can hide a weak instability. A mode can be low because its atoms are heavy, so these shares needn't show which atom is held most loosely.", "At 600 K its phonons are strongly damped. Heat then also shifts their frequencies, which is left out, and can change the value by a third or more.", "A separate calculation of its harmonic spectrum, by frozen waves, found no imaginary mode at its own wavevectors."]}, "run_times": {"this_property": ["Drawing of randomly displaced supercells: 2 s on 4 vCPUs (AMD EPYC).", "r²SCAN+rVV10 single point, 146 runs: from 11 s (36 atoms, 6 k-points) to 52 s (60 atoms, 12 k-points) on 16 vCPUs (AMD EPYC), summing to 57 min.", "r²SCAN DFPT permittivity and Born charges with their ground state (12 atoms, 60 k-points, 5×5×5 k-mesh for the density and further k-points of its own for the field's response): 4.4 min on 4 vCPUs (AMD EPYC 9R05).", "phono3py and FourPhonon, phonon Boltzmann transport with three-phonon scattering and randomly sampled four-phonon processes, after a fit of force constants to given forces (12 atoms, 810 three-phonon q-points): 9.8 min on 16 vCPUs (Intel Xeon).", "Together these used 18 vCPU-hours."]}}